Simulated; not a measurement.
{"formula": "Sc2Ru2In", "space_group": "Immm", "property": "Bader charges", "method": {"name": "r²SCAN, with Bader's analysis of the density", "program": "our DFT code", "known_error": "In our tests on over 100 crystals, our DFT code's and VASP's mean charges of an element differed by 0.01 e in the median, and by about 0.3 e at most, in perchlorates, where our DFT code's match a calculation with all the electrons."}, "notes": ["A Bader charge is not an oxidation state: in a salt it's usually smaller, and in an alloy it also counts how the atoms share the space.", "Our own script averages the atoms' charges, and gives any maximum of the density on a bond between two like atoms of a non-metal or metalloid to those atoms.", "Electrons between the atoms, as in an electride, count as an atom's unless the density has a maximum there."], "structure": {"cell": {"a": 4.437, "b": 5.591, "c": 7.565}, "sites": [["Sc", "4i", 0, 0, 0.291], ["Ru", "4g", 0, 0.286, 0], ["In", "2b", 0, 0.5, 0.5]], "relaxed_in": "r²SCAN", "starting_structure": "a calculated one from the Alexandria database"}, "values": {"mean_charges_e": {"Sc": 1.52, "Ru": -1.44, "In": -0.16}, "mean_basin_volumes_Å3": {"Sc": 11.4, "Ru": 24.7, "In": 21.6}}, "ground_state": {"method": "r²SCAN", "program": "our DFT code", "energy_above_hull_meV_per_atom": 100, "magnetic_order": "none"}, "run_times": {"this_property": ["Our DFT code, r²SCAN single point with Bader charges (5 atoms, 1,152 k-points): 29 s on 4 vCPUs (Intel Xeon)."]}}